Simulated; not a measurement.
{"formula": "CsGeBr3", "space_group": "R3m", "property": "electronic permittivity and Born charges", "method": {"name": "HSE06 perturbation theory, with the ions held, on the structure from r²SCAN+rVV10", "program": "dft", "known_error": "In our tests of HSE06 on 19 crystals without moments, the electronic permittivity was typically 2% from the measured one, and at worst 35% too low."}, "notes": ["Those differ slightly, which adds to the error of any difference between the runs, and can by itself fail a check.", "The indices and the reflectance, at normal incidence, hold well below the gap and above the vibrations, and the polarisability is by Clausius and Mossotti's relation. A single permittivity is a mean over directions, and the single index and the reflectance follow from the mean electronic permittivity. The principal indices are listed lowest first, and the birefringence is their spread.", "Tensors have x along a and y in the plane of a and b, and a Born tensor is that of the atom at its site's listed position, with a row for each direction of the field.", "The structure's stability wasn't tested in HSE06.", "The remaining notes are on the crystal's structure and ground state.", "The gap of a halide in r²SCAN+rVV10 is typically 25 to 35% too narrow, by our tests."], "caution": "Some of these results are doubtful; see the notes after them.", "values": {"electronic_permittivity": 4.8, "refractive_index": 2.19, "principal_refractive_indices": [2.174, 2.201, 2.201], "birefringence": 0.027, "reflectance_below_the_gap": 0.139, "electronic_polarisability_Å3_per_formula_unit": 23.2, "electronic_permittivity_tensor": [[4.84, 0, 0], [0, 4.84, 0], [0, 0, 4.73]], "born_charges_e": [{"site": "Cs", "mean": 1.34, "tensor": [[1.35, 0, 0], [0, 1.35, 0], [0, 0, 1.32]]}, {"site": "Ge", "mean": 3.73, "tensor": [[3.9, 0, 0], [0, 3.9, 0], [0, 0, 3.4]]}, {"site": "Br", "mean": -1.69, "tensor": [[-2.3, 0.96, 1.3], [0.96, -1.2, -0.75], [1.23, -0.71, -1.58]]}]}, "structure": {"cell": {"a": 7.827, "c": 9.849}, "sites": [["Cs", "3a", 0, 0, 0], ["Ge", "3a", 0, 0, 0.4767], ["Br", "9b", 0.1606, 0.8394, 0.3423]], "relaxed_in": "r²SCAN+rVV10", "starting_structure": "a calculated one from the Materials Project"}, "ground_state": {"method": "r²SCAN+rVV10", "program": "dft", "energy_above_hull_meV_per_atom": 0, "magnetic_order": "none"}, "notes_on_the_results": {"notes": ["The field's k-mesh was a little too coarse. So HSE06's response is corrected by two thirds of the change that r²SCAN shows from that mesh to a converged one, since HSE06's electronic permittivity changed by about that share in our tests. Uncorrected, the mean electronic permittivity is 4.68.", "Where the gap without exact exchange is narrow or closed, as it is here, HSE06's electronic permittivity can be far off."]}, "run_times": {"this_property": ["HSE06 single point (5 atoms, 54 k-points): 10 s on 16 vCPUs (AMD EPYC).", "HSE06 DFPT permittivity and Born charges with their ground state (5 atoms, 54 k-points): 4.2 min on 16 vCPUs (AMD EPYC).", "r²SCAN DFPT permittivity and Born charges with their ground state (5 atoms, 54 k-points): 45 s on 4 vCPUs (AMD EPYC).", "r²SCAN DFPT permittivity and Born charges with their ground state (5 atoms, 128 k-points, 686-point k-mesh for the density and further k-points of its own for the field's response): 62 s on 4 vCPUs (AMD EPYC).", "Together these used 78 vCPU-minutes."]}}